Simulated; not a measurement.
{"formula": "Ba3GaSb2O9", "space_group": "P-3m1", "property": "orbital make-up of the electronic states", "method": {"name": "r²SCAN, with Löwdin's projections of the states", "program": "our DFT code", "known_error": "In our tests on 61 crystals, our DFT code and VASP agreed within 0.05 eV on a centre and 1 point on a share nine times in ten, but another choice of orbitals often changes a share by 10 to 60% of itself, and typically moves a centre by 0.1 eV, or by 0.3 for an early metal's d and 0.7 for a metal's p."}, "notes": ["Our DFT code projects the states on free atoms' orbitals, made orthogonal by Löwdin's method, and our own script averages over energy, so counts and shares are approximate.", "A shell's centre is the mean energy of the middle 80% of its filled states, over all its element's atoms, and its marks are the means around their 10% and 90% points. Its count includes its share of the bonds, so a formally empty shell has one too.", "What a shell has below the lowest energy that is counted, as in the 2s bands of N, O and F, is left out, so its count can be short.", "Energies are from the Fermi level, and states are counted down to −12 eV, or −17 for Ba 5p, Ga 4s and Sb 5s. A shell may have gaps between its marks, so its centre is a mean and needn't be a level. Weight in a distant band can pull a mark far out, and the centre too.", "Densities of states are of both spins, and are converged to about 5%, except beside narrow peaks and in dips. Those at the Fermi level are averaged over about 0.1 eV, so beside a steep edge they take in its tail.", "The rest of the states lies in shells that aren't named, such as most elements' outer s, or in no orbital, as between the atoms. Most metals' empty p shells aren't projected on, so their neighbours' counts and shares take in part of that weight.", "The empty d shell of Ba is projected on for the shares, and not for the counts.", "The d shell of Ba is wide enough to take in part of the neighbours' states, so its weight at the Fermi level can be too high.", "These states are calculated without spin–orbit coupling, which would split Ba 5p and Sb 5p."], "caution": "The crystal's structure or ground state is in some doubt; see the notes after the results.", "values": {"filled_shells": {"Ba 5p": {"electrons_per_atom": 5.9, "centre_eV": -13.06, "lower_mark_eV": -13.3, "upper_mark_eV": -11.8}, "Ga 4s": {"electrons_per_atom": 0.6, "centre_eV": -8.19, "lower_mark_eV": -11.0, "upper_mark_eV": -2.1}, "Ga 4p": {"electrons_per_atom": 0.7, "centre_eV": -6.44, "lower_mark_eV": -8.8, "upper_mark_eV": -4.1}, "Sb 5s": {"electrons_per_atom": 0.9, "centre_eV": -9.3, "lower_mark_eV": -12.2, "upper_mark_eV": -0.9}, "Sb 5p": {"electrons_per_atom": 1.1, "centre_eV": -7.17, "lower_mark_eV": -9.1, "upper_mark_eV": -4.7}, "O 2p": {"electrons_per_atom": 5.1, "centre_eV": -4.65, "lower_mark_eV": -7.7, "upper_mark_eV": -3.3}}, "states_at_the_fermi_level_per_eV_per_atom": 0.05, "mean_states_per_eV_per_atom_in_ranges_from_the_fermi_level": {"−1.5 to 0 eV": 0.036, "−0.3 to 0 eV": 0.047, "0 to 0.3 eV": 0.057, "0 to 1.5 eV": 0.071}, "shares_at_the_fermi_level_percent": {"O 2p": 38, "Sb 5s": 36, "Sb 5p": 7, "Ga 4s": 4, "Ga 4p": 3, "the rest": 11}, "states_at_the_fermi_level_per_eV_per_atom_of_its_element": {"Ba 5d": 0.001, "Ga 4s": 0.032, "Ga 4p": 0.022, "Sb 5s": 0.13, "Sb 5p": 0.025, "O 2p": 0.032}}, "structure": {"cell": {"a": 5.796, "c": 7.112}, "sites": [["Ba", "1a", 0, 0, 0], ["Ba", "2d", "1/3", "2/3", 0.3374], ["Ga", "1b", 0, 0, 0.5], ["Sb", "2d", "1/3", "2/3", 0.8238], ["O", "3e", 0.5, 0, 0], ["O", "6i", 0.1657, 0.8343, 0.6659]], "relaxed_in": "r²SCAN", "starting_structure": "a calculated one from the Alexandria database"}, "ground_state": {"method": "r²SCAN", "program": "our DFT code", "energy_above_hull_meV_per_atom": 30, "magnetic_order": "none"}, "notes_on_the_results": {"notes": ["Within 1.5 eV of the Fermi level the density of states, per eV and atom and averaged over about 0.1 eV, is highest (0.22) at the upper end of that range. Within 1.5 eV of the Fermi level it is lowest (0.020) at the lower end of that range.", "The remaining notes are on the crystal's structure and ground state.", "By the formula's charges, its Sb has a partly filled s shell, so in the real crystal those ions may split into two valences and open a gap. In our tests BaBiO₃, SrBiO₃ and BiO₂ were metals with one Bi site, but had gaps in lower forms with two."]}, "run_times": {"this_property": ["Our DFT code, r²SCAN single point with density of states, 2 runs (15 atoms, 245 k-points, 1,521-point k-mesh for the density of states): 18 to 19 s each on 16 vCPUs (AMD EPYC).", "Of these, the runs added for the analysis of the shells (methods run: r²SCAN) used 5.1 vCPU-minutes.", "Of these, the runs added for the analysis of the Fermi level (methods run: r²SCAN) used 4.8 vCPU-minutes.", "A calculation may also rest on runs that weren't added for it."]}}